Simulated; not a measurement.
{"formula": "Li2ZrSn3S6", "space_group": "C2/m", "property": "refractive index and optical absorption", "method": {"name": "r²SCAN by independent particles, moved to HSE06's gap, without excitons, local fields, phonons or spin–orbit coupling", "program": "dft", "known_error": "In our tests on 54 crystals with direct gaps over 1.2 eV, it missed the refractive index measured below the gap by 3% on average, while Abbe numbers were about a quarter too high, and absorption near the edge was often only half the measured."}, "notes": ["The onsets share the error of HSE06's gap. In our tests on 150 semiconductors to which it gave 1 to 4 eV, HSE06 missed the measured gap by 0.3 eV on average, and was up to about 1 eV too narrow in ionic ones.", "Coordinates of k are in the reciprocal axes of the conventional cell."], "structure": {"cell": {"a": 6.783, "b": 11.877, "c": 6.88, "beta": 106.64}, "sites": [["Li", "4g", 0, 0.3061, 0], ["Zr", "2a", 0, 0, 0], ["Sn", "2d", 0, 0.5, 0.5], ["Sn", "4h", 0, 0.1633, 0.5], ["S", "4i", 0.2202, 0, 0.7443], ["S", "8j", 0.2351, 0.1518, 0.2137]], "relaxed_in": "r²SCAN", "starting_structure": "a calculated one from the Alexandria database"}, "values": {"refractive_index_at_long_wavelengths": 3.1, "electronic_permittivity": 9.64, "refractive_index_at_589_nm": 3.97, "refractive_index_at_589_nm_by_polarisation": {"along b": 3.53, "at 12° from a": 3.65, "at 28° from c": 4.65}, "birefringence_at_long_wavelengths": 0.382, "birefringence_at_589_nm": 1.122, "abbe_number": null, "onset_of_direct_absorption_at_1_per_μm_eV": 1.88, "onset_above_band_gap_eV": 0.6, "onset_of_direct_absorption_at_10_per_μm_eV": 2.2, "direct_absorption_at_589_nm_per_μm": 5.8, "efficiency_of_an_ideal_solar_cell_0.5_μm_thick_by_direct_absorption_percent": 16.7}, "ground_state": {"method": "r²SCAN", "program": "dft", "energy_above_hull_meV_per_atom": 91, "magnetic_order": "none"}, "notes_on_the_results": {"notes": ["Every transition is moved up by 0.41 eV, which makes the least direct gap 1.58 eV, as in HSE06. The band gap in HSE06 is 1.28 eV, and without phonons nothing is absorbed between the two.", "The transition across r²SCAN's least direct gap, at the zone-boundary point k = (0, 0, 0.5), is weak: its Kane energy 2|p|²/m is 0.16 eV, as a mean over polarisations. The first transition at that point whose mean Kane energy is 1 eV or more lies 0.55 eV higher.", "Some polarisation reaches 1 per μm at 1.85 eV, and at 2.01 eV all of them do, a spread of 0.16 eV. The first polarisation lies at 45° from a and the last at 32° from a, 78° apart.", "Up to 9 eV, the mean ε₂, smoothed by 0.1 eV, has peaks of 9.1 at 3.1 eV and 15 at 4.8 eV.", "Light of 589 nm lies above the direct gap, so the index there is the real part of a complex one, which we haven't tested and which can change fast with the wavelength. The mean index doesn't rise from 656 nm to 486, where it is 3.68 and 3.64, so it has no Abbe number.", "Sunlight (AM1.5G) offers 36.5 mA/cm² above the band gap of 1.28 eV, of which a film 500 nm thick on a mirror, with no reflection at its front, absorbs 18.8 by direct transitions. With only the radiative loss of a perfect absorber with that gap, a film's efficiency would be 16.7%. With so indirect a gap a real film also absorbs with a phonon's help, as silicon does, and could be far more efficient.", "The remaining notes are on the crystal's structure and ground state.", "At its size, the gap in r²SCAN is typically 20 to 40% too narrow, by our tests, and can be under half the real one."]}, "run_times": {"this_property": ["HSE06 single point with band energies (12 atoms, 4×4×4 k-mesh, bands at 1 k-point): 15 s on 16 vCPUs (AMD EPYC).", "r²SCAN single point with independent-particle optics (12 atoms, 120 k-points, 60-point k-mesh for the optics, 104 bands, k·p interpolation between the k-points): 31 s on 4 vCPUs (AMD EPYC).", "r²SCAN single point with independent-particle optics (12 atoms, 120 k-points, 1 k-point for the optics, 23 empty bands): 14 s on 4 vCPUs (AMD EPYC).", "Together these used 7.0 vCPU-minutes."]}}